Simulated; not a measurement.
{"formula": "Sc2Co21B6", "space_group": "Fm-3m", "property": "magnetic moments under pressure", "method": {"name": "r²SCAN, from cells of slightly less and more volume with the shape and atoms relaxed, at 0 K", "program": "dft", "known_error": "In our tests of r²SCAN on three strongly magnetic metals, the net moment's fall with pressure was within 12% of the measured one in two of them, but three times too small in YFe₂, and in 29 crystals whose d ln m/d ln V was 1 or more, another meta-GGA found no magnetic order in half, and typically differed by a factor of two in the rest."}, "notes": ["The remaining notes are on the crystal's structure and ground state.", "r²SCAN puts the magnetic metals Cr, Fe and Co too low in energy beside many of their compounds, so one that has been made can seem unstable, most of all where that element is among its competing phases.", "r²SCAN can give a metal moments that are too large, or that the real one lacks, and can choose the wrong order."], "values": {"log_moment_slope_with_log_volume": 1.19, "hydrostatic_bulk_modulus_GPa": 207}, "structure": {"cell": {"a": 10.526}, "sites": [["Sc", "8c", 0.25, 0.25, 0.25], ["Co", "4a", 0, 0, 0], ["Co", "32f", 0.3868, 0.3868, 0.3868], ["Co", "48h", 0, 0.1719, 0.1719], ["B", "24e", 0.2684, 0, 0]], "relaxed_in": "r²SCAN", "starting_structure": "a calculated one from the Materials Project"}, "ground_state": {"method": "r²SCAN", "program": "dft", "energy_above_hull_meV_per_atom": 43, "magnetic_order": "ferromagnetic"}, "notes_on_the_results": {"notes": ["With 2% less and more volume (steps of 0.02 in ln V), and the shape and atoms relaxed, in the same magnetic order, the pressure changes by +4.26 and −4.03 GPa, which is a bulk modulus of 207 GPa.", "The integral of the spin density's size, which is 1.26 μB per atom, changes by −2.65% when squeezed and by +2.13% when stretched, so d ln m/d ln V is 1.19. The net moment changes by −0.796 and +0.577 μB per formula unit."]}, "run_times": {"this_property": ["r²SCAN relaxation in a fixed cell, 3 runs (29 atoms, 7×7×7 k-mesh, spin-polarised): from 40 s to 48 s (both of those: 4 steps) on 16 vCPUs (AMD EPYC), summing to 2.2 min."]}}